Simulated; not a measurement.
{"formula": "Ba2MgWO6", "space_group": "Fm-3m", "property": "the phonon spectrum, its stability, and the vibrational entropy and zero-point energy", "method": {"name": "harmonic phonons, starting from the crystal as relaxed in r²SCAN", "program": "dft", "settings": {"functional": "r2SCAN"}, "run_in": "r²SCAN", "as_run": ["Harmonic phonons with r²SCAN, by frozen waves at 6 distinct wavevectors, interpolated by phonopy from a superlattice that is at least 16 Å across. The LO–TO splitting is from Born charges and ε∞ found by perturbation theory with r²SCAN."], "by_quantity": ["standard entropy: r²SCAN, harmonic, at 298 K", "heat capacity: r²SCAN, harmonic, at constant volume, at 298 K", "highest phonon at Γ without LO–TO splitting: r²SCAN, harmonic"], "in_general": "Force constants come from frozen waves, after relaxing the crystal again if the functional is another, and the LO–TO splitting from Born charges. Anharmonicity is left out, so a structure that heat keeps stable can have imaginary modes. Soft modes depend strongly on the cell, and therefore on the functional. Nine in ten simple crystals' entropies lie within 6% of measured ones (76 tests; CRC Handbook; Robie and Hemingway, 1995). The DFT code gives the forces and Born charges. Our own scripts find the force constants and frequencies at the calculated wavevectors. phonopy interpolates between them, and the scripts sum over its modes."}, "notes": ["Harmonic phonons with r²SCAN, by frozen waves at 6 distinct wavevectors, interpolated by phonopy from a superlattice that is at least 16 Å across. The LO–TO splitting is from Born charges and ε∞ found by perturbation theory with r²SCAN.", "Dispersion: every mode's frequency in cm⁻¹ along three lines from Γ, in the reciprocal axes of the conventional cell, up to the wave that doubles the primitive cell. A point with * is interpolated. At ζ = 0 the modes have the field of a long wave along that line."], "values": {"has_no_imaginary_phonon_by_r²SCAN": true, "lowest_optical_phonon_at_Γ_(negative_if_imaginary)_by_r²SCAN_in_cm⁻¹": 122, "highest_phonon_at_Γ_without_the_LO_shift_by_r²SCAN_in_cm⁻¹": 811, "lowest_phonon_among_the_waves_that_double_the_cell_(negative_if_imaginary)_by_r²SCAN_in_cm⁻¹": 80, "most_imaginary_phonon_(negative_or_0_if_there_is_none)_by_r²SCAN_in_cm⁻¹": 0, "top_of_the_phonon_spectrum_by_r²SCAN_in_cm⁻¹": 811, "mean_phonon_frequency_by_r²SCAN_in_cm⁻¹": 323, "ratio_of_the_lowest_phonon_gap's_upper_edge_to_its_lower_(1_if_there_is_no_gap)_by_r²SCAN": 1.06, "zero-point_energy_by_r²SCAN_in_meV_per_atom": 60.0, "vibrational_entropy_at_298_K_by_r²SCAN_in_J/(K·mol_of_atoms)": 22.0, "harmonic_heat_capacity_at_298_K_by_r²SCAN_in_J/(K·mol_of_atoms)": 19.9}, "structure": {"cell": {"a": 8.113}, "sites": [["Ba", "8c", 0.25, 0.25, 0.25], ["Mg", "4a", 0, 0, 0], ["W", "4b", 0.5, 0.5, 0.5], ["O", "24e", 0.262, 0, 0]], "relaxed_in": "r²SCAN", "starting_structure": "a measured one from the Crystallography Open Database"}, "notes_on_the_results": {"notes": ["Stability: no mode is imaginary at the wavevectors that were calculated, and the interpolation finds none between them, though it can miss a weak instability to a uniform strain.", "At Γ the optical modes are at 122 (×3), 137 (×3), 145 (×3), 271 (×3), 285 (×3), 326 (×3), 441 (×3), 556 (×2), 591 (×3) and 811 cm⁻¹. That is without the field of a longitudinal wave, which raises no mode above the highest. No mode elsewhere is higher.", "On the zone's boundary, where a wave doubles the cell, the lowest mode at each point is 80 cm⁻¹ at L and 89 cm⁻¹ at X. The softest has 61% of its kinetic energy on Ba and 31% on W, and moves the atoms mostly across the wavevector. Ba moves furthest.", "Branches, with each element's share of their kinetic energy: 24 from 0 to 488 cm⁻¹ (51% O, 25% Ba, 12% Mg, 12% W); 4 from 519 to 611 cm⁻¹ (96% O); 1 from 700 to 723 cm⁻¹ (95% O); 1 from 793 to 811 cm⁻¹ (99% O). The widest gap between them spans 89 cm⁻¹. The lowest gap runs from 488 to 519 cm⁻¹, and the frequency of its upper edge is 1.06 times that of its lower edge.", "The mean frequency is 323 cm⁻¹. By element it is 113 for Ba, 299 for Mg, 197 for W and 417 for O. At 298 K the root-mean-square displacement along one axis is 0.074 Å for Ba, 0.072 Å for Mg, 0.053 Å for W and 0.080 Å for O.", "The zero-point energy is 60.0 meV per atom, and the vibrational free energy, with it, is 28 meV per atom at 298 K, −67 at 600 K and −249 at 1000 K. At 298 K the entropy is 22.0 and the heat capacity at constant volume 19.9 J/(K·mol of atoms), which is 80% of 3R. These leave out anharmonicity and thermal expansion.", "Along (ζ, 0, 0), ζ = 0: 0 (×3), 122 (×3), 137 (×2), 145 (×3), 157, 271 (×3), 285 (×2), 322, 326 (×2), 441 (×3), 471, 556 (×2), 591 (×2), 702, 811; ζ = 1/2: 66 (×2), 101, 110 (×2), 110, 140 (×2), 157, 170, 195 (×2), 282 (×2), 286 (×2), 286, 290, 351 (×2), 429 (×2), 460, 462, 560, 581, 585 (×2), 703, 804; ζ = 1: 89 (×2), 97, 98 (×2), 142 (×2), 149, 152, 168, 261 (×2), 262 (×2), 264, 290 (×2), 307, 389 (×2), 404 (×2), 458, 477, 563, 578 (×2), 605, 700, 794.", "Along (ζ, ζ, 0), ζ = 0: as above; ζ = 1/2: 72, 82, 99, 102, 111, 124, 145, 146, 163, 197, 200, 205, 259, 286, 287, 298, 301, 336, 343, 366, 408, 425, 461, 470, 521, 573, 587, 610, 714, 799; ζ = 1: 89 (×2), 97, 98 (×2), 142 (×2), 149, 152, 168, 261 (×2), 262 (×2), 264, 290 (×2), 307, 389 (×2), 404 (×2), 458, 477, 563, 578 (×2), 605, 700, 794.", "Along (ζ, ζ, ζ), ζ = 0: as above; ζ = 1/4*: 53 (×2), 96, 108, 116 (×2), 143 (×2), 153, 168, 175 (×2), 261, 287 (×2), 302 (×2), 319, 330 (×2), 434 (×2), 443, 479, 545 (×2), 597 (×2), 711, 806; ζ = 1/2: 80 (×2), 96, 104 (×2), 122, 145 (×2), 167, 198, 202 (×2), 243, 299 (×2), 308 (×2), 313, 350 (×2), 422 (×2), 446, 488, 521 (×2), 610 (×2), 723, 800."]}, "run_times": {"this_calculation": ["r²SCAN single point, 5 runs (10 atoms, 128 k-points): 3 to 18 s each on 4 vCPUs (AMD EPYC), summing to 75 s.", "r²SCAN single point, 20 runs: from 9 s (20 atoms, 64 k-points) to 54 s (40 atoms, 32 k-points) on 16 vCPUs (AMD EPYC), summing to 7.8 min.", "r²SCAN DFPT permittivity and Born charges with their ground state (10 atoms, 4×4×4 k-mesh, 4×4×4 k-mesh for the field's response in a reduced basis): 62 s on 4 vCPUs (AMD EPYC).", "phonopy, phonon spectrum and thermal properties from given force constants (10 atoms): 3 s on 4 vCPUs (AMD EPYC).", "phonopy, phonon dispersion from given force constants (10 atoms): 2 s on 4 vCPUs (AMD EPYC).", "Together these used 2.2 vCPU-hours."]}}